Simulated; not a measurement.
{"formula": "(NH4)2PO3F", "space_group": "Pna2_1", "property": "orbital make-up of the electronic states", "method": {"name": "r²SCAN+rVV10, with Löwdin's projections of the states", "program": "our DFT code", "known_error": "In our tests on 61 crystals, our DFT code and VASP agreed within 0.05 eV on a centre and 1 point on a share nine times in ten, but another choice of orbitals often changes a share by 10 to 60% of itself, and typically moves a centre by 0.1 eV, or by 0.3 for an early metal's d and 0.7 for a metal's p."}, "notes": ["Our DFT code projects the states on free atoms' orbitals, made orthogonal by Löwdin's method, and our own script averages over energy, so counts and shares are approximate.", "A shell's centre is the mean energy of the middle 80% of its filled states, over all its element's atoms, and its marks are the means around their 10% and 90% points. Its count includes its share of the bonds, so a formally empty shell has one too.", "What a shell has below the lowest energy that is counted, as in the 2s bands of N, O and F, is left out, so its count can be short.", "Energies are from the valence-band top, and states are counted down to −12 eV. A shell may have gaps between its marks, so its centre is a mean and needn't be a level. Weight in a distant band can pull a mark far out, and the centre too.", "The shares of the highest filled and the lowest empty state are means over any states that are degenerate with them. Those within 0.3 eV can differ, since a flatter band nearby can outweigh that state.", "The remaining notes are on the crystal's structure and ground state.", "In a crystal of molecules, the gap in r²SCAN+rVV10 was typically 35 to 45% narrower than by G₀W₀ in our tests."], "caution": "Some of these results are doubtful; see the notes after them.", "structure": {"cell": {"a": 7.865, "b": 11.289, "c": 5.943}, "sites": [["N", "4a", 0.0908, 0.1884, 0], ["N", "4a", 0.1403, 0.5395, 0.0041], ["H", "4a", 0.0303, 0.8245, 0.563], ["H", "4a", 0.0098, 0.5291, 0.0188], ["H", "4a", 0.0905, 0.2175, 0.8373], ["H", "4a", 0.1589, 0.1098, 1.0085], ["H", "4a", 0.1557, 0.2498, 0.0981], ["H", "4a", 0.1726, 0.6255, 0.0519], ["H", "4a", 0.1766, 0.5232, 0.8391], ["H", "4a", 0.2009, 0.4774, 0.1043], ["P", "4a", 0.1883, 0.8736, 0.9859], ["O", "4a", 0.2012, 0.7704, 0.1436], ["O", "4a", 0.2144, 0.4842, 0.5569], ["O", "4a", 0.2143, 0.8464, 0.7378], ["F", "4a", 0.0065, 0.0844, 0.498]], "relaxed_in": "r²SCAN+rVV10", "starting_structure": "a measured one from the Crystallography Open Database"}, "values": {"filled_shells": {"N 2p": {"electrons_per_atom": 4.3, "centre_eV": -6.6, "lower_mark_eV": -7.2, "upper_mark_eV": -3.6}, "H 1s": {"electrons_per_atom": 0.5, "centre_eV": -6.85, "lower_mark_eV": -7.4, "upper_mark_eV": -6.1}, "P 3p": {"electrons_per_atom": 1.1, "centre_eV": -4.46, "lower_mark_eV": -7.3, "upper_mark_eV": -1.9}, "O 2p": {"electrons_per_atom": 5.0, "centre_eV": -2.07, "lower_mark_eV": -5.7, "upper_mark_eV": -0.3}, "F 2p": {"electrons_per_atom": 5.6, "centre_eV": -4.91, "lower_mark_eV": -7.9, "upper_mark_eV": -2.6}}, "shares_within_0.3_eV_of_the_valence_band_top_percent": {"O 2p": 94, "N 2p": 4, "the rest": 1}, "shares_within_0.3_eV_of_the_conduction_band_bottom_percent": {"H 1s": 47, "O 2p": 1, "the rest": 51}, "shares_of_the_highest_filled_state_percent": {"O 2p": 94, "N 2p": 5, "the rest": 1}, "shares_of_the_lowest_empty_state_percent": {"H 1s": 48, "O 2p": 1, "the rest": 51}}, "ground_state": {"method": "r²SCAN+rVV10", "program": "our DFT code", "energy_above_hull_meV_per_atom": 0, "magnetic_order": "none"}, "notes_on_the_results": {"notes": ["The rest of the states lies in shells that aren't named, such as most elements' outer s, or in no orbital, as between the atoms. At the conduction-band bottom it is so large that the named shells are a poor description."]}, "run_times": {"this_property": ["Our DFT code, r²SCAN+rVV10 single point with density of states (60 atoms, 60 k-points, 350-point k-mesh for the density of states): 95 s on 16 vCPUs (AMD EPYC)."]}}